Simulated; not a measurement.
{"formula": "Hf6MnIn2", "space_group": "P-62m", "property": "altermagnetism and spin splitting", "method": {"name": "r²SCAN", "program": "dft", "known_error": "Its classing of a given order agreed with a second analysis for all 137 antiferromagnets in our tests, so it is as sure as the calculated order and structure."}, "notes": ["The values leave out spin–orbit coupling.", "The remaining notes are on the crystal's structure and ground state.", "r²SCAN can give a metal moments that are too large, or that the real one lacks, and can choose the wrong order."], "values": {"is_altermagnet": false, "largest_spin_moment_within_a_sphere_μB": 2.44}, "structure": {"cell": {"a": 8.083, "c": 3.362}, "sites": [["Hf", "3f", 0.3701, 0, 0], ["Hf", "3g", 0.7474, 0, 0.5], ["Mn", "1a", 0, 0, 0], ["In", "2d", "1/3", "2/3", 0.5]], "relaxed_in": "r²SCAN", "starting_structure": "a calculated one from the Alexandria database"}, "ground_state": {"method": "r²SCAN", "program": "dft", "energy_above_hull_meV_per_atom": 26, "magnetic_order": "antiferromagnetic"}, "notes_on_the_results": {"notes": ["In the calculated order, spins are opposed in all of the Mn–Mn pairs at 3.36 Å. The real crystal's pattern can be another.", "It isn't an altermagnet, since a translation takes one spin's atoms to the other's, which makes the two spins' bands the same at every k-point. None of the orders that were searched is one."]}}